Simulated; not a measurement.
{"formula": "GaAs", "space_group": "F-43m", "property": "an insulator's gap by self-consistent GW, with excitons in the screening", "method": {"name": "QSGW with the vertex, starting from the crystal as relaxed in r²SCAN", "program": "VASP 6.6.1; our DFT code", "as_run": ["QSGW with the vertex, by VASP on top of our DFT code's G₀W₀, on the structure that r²SCAN relaxed in our DFT code, without spin–orbit coupling or phonons. Starting from HSE06, the levels and orbitals are iterated in both G and the screening, first plainly and then with the attraction between electrons and holes in the screening."], "by_quantity": ["band gap, least direct gap: QSGW with the vertex"], "in_general": "Quasiparticle self-consistent GW, with a vertex that adds the attraction between electrons and holes to its screening, and so removes most of plain QSGW's excess. A like method missed measured gaps by 0.3 eV on average over 101 crystals (Großmann and colleagues, 2025). Spin–orbit coupling and phonons, which both narrow gaps, are left out. Our DFT code calculates the first step and VASP the further cycles. Our own scripts extrapolate the first step in plane waves and k-points, add the cycles' change, corrected for their coarse mesh, and interpolate onto denser bands."}, "notes": ["QSGW with the vertex, by VASP on top of our DFT code's G₀W₀, on the structure that r²SCAN relaxed in our DFT code, without spin–orbit coupling or phonons. Starting from HSE06, the levels and orbitals are iterated in both G and the screening, first plainly and then with the attraction between electrons and holes in the screening.", "The attraction between electrons and holes makes the electrons screen more strongly, and that is what narrows the gap."], "values": {"band_gap_by_QSGW_with_the_vertex_in_eV": 1.6, "least_direct_gap_by_QSGW_with_the_vertex_in_eV": 1.6}, "structure": {"cell": {"a": 5.666}, "sites": [["Ga", "4a", 0, 0, 0], ["As", "4c", 0.25, 0.25, 0.25]], "relaxed_in": "r²SCAN", "starting_structure": "a measured one from the Crystallography Open Database"}, "notes_on_the_results": {"notes": ["Band gap by QSGW with the vertex: 1.60 eV, direct, at Γ.", "Between the two edge states HSE06 gives a gap of 1.36 eV, one step of GW from it gives 1.66, QSGW gives 1.74 and QSGW with the vertex gives 1.60."], "on_the_method": {"caveats": ["The vertex's step is from 27 k-points, with 9 filled bands and 41 empty ones. The numerical error is about ±0.10 eV, its largest part from the first step's extrapolations."], "uncertainty_of_the_calculation": {"band gap": "0.1 eV"}}}, "run_times": {"this_calculation": ["Our DFT code, G₀W₀@HSE06 quasiparticle energies with their ground state, 2 runs (2 atoms, 117 bands, 100 eV screening cutoff): 2.8 min (7×7×7 k-mesh) and 3.7 min (128 k-points) on 4 vCPUs (Intel Xeon).", "Our DFT code, G₀W₀@r²SCAN quasiparticle energies with their ground state, 4 runs (2 atoms, 2×2×2 k-mesh): from 8 s (117 bands, 100 eV screening cutoff) to 3.4 min (1,536 bands, 600 eV screening cutoff) on 4 vCPUs (Intel Xeon), summing to 6.5 min.", "Our DFT code, r²SCAN single point with band energies, 2 runs (2 atoms, 8×8×8 k-mesh): 1 s (bands at 5 k-points) and 2 s (bands at 26 k-points) on 4 vCPUs (Intel Xeon)."]}}